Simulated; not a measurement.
{"series": "Monolayers with S on the site of an anion beside a vacancy on the site of an anion across the layer", "what_changes": "the host", "about": "These values are gathered from the members' own records, and the series may have further members that aren't given here. A pair of members is compared in the methods that have both. The methods disagree on it if two put it in opposite orders, each by more than any stated margin, and it's otherwise too close to tell if one is within that margin. Signs are counted likewise. A percentage is null where the mean size is within the margin. Agreement between methods doesn't show that they're right.", "quantities": [{"quantity": "the neutral defect's formation energy, with every element from its own phase, in eV", "methods_and_checks": ["Plane-wave DFT, of single defects or pairs in free-standing monolayers, in cells of 72 to 252 sites at Γ, with no spin–orbit coupling. Each charge's lowest shape and spin was searched for, and charged cells are corrected to a lone defect. HSE06, r²SCAN+rVV10 and rev-vdW-DF2 are relaxed on their own lattices. The screened hybrid, whose exact exchange follows the sheet's screening, is a single point on HSE06's structure. X_Y is X on a site of Y, v a vacancy, ad an adatom and i an interstitial. The levels missed their lab check, by about 15% of the gap against 12 that were measured on substrates, and ordered those no better than chance. HSE06's type of doping was right in 24 of 26 cases. No formation energy was checked against a measurement."], "members": [{"member": "S_Se–v_Se(across) in WSe₂", "HSE06": 2.44, "r²SCAN+rVV10": 2.36, "rev-vdW-DF2": 2.1}, {"member": "S_Se–v_Se(across) in MoSe₂", "HSE06": 2.46, "r²SCAN+rVV10": 2.41, "rev-vdW-DF2": 2.16}, {"member": "S_Te–v_Te(across) in MoTe₂", "HSE06": 1.49, "r²SCAN+rVV10": 1.37, "rev-vdW-DF2": 1.17}, {"member": "S_Se–v_Se(across) in PtSe₂", "note": "The defect overlaps its images, so this value depends on the cell's size. In r²SCAN+rVV10 it moves by +0.15 eV from Γ to the zone's boundary.", "HSE06": 2.14, "r²SCAN+rVV10": 2.03, "rev-vdW-DF2": 1.74}], "agreement": {"margin": 0.1, "all methods": {"on_each_member's_sign": {"agree": 4, "disagree": 0}, "on_each_pair's_order": {"agree": 5, "disagree": 0, "too_close_to_tell": 1}}, "r²SCAN+rVV10 against HSE06": {"on_each_member's_sign": {"agree": 4, "disagree": 0}, "on_each_pair's_order": {"agree": 5, "disagree": 0, "too_close_to_tell": 1}, "mean_difference": -0.09, "mean_absolute_difference_as_percent_of_the_mean_size": 4.2, "mean_absolute_difference_in_changes_between_members_as_percent_of_their_mean_size": 7.5}, "rev-vdW-DF2 against HSE06": {"on_each_member's_sign": {"agree": 4, "disagree": 0}, "on_each_pair's_order": {"agree": 5, "disagree": 0, "too_close_to_tell": 1}, "mean_difference": -0.34, "mean_absolute_difference_as_percent_of_the_mean_size": 15.9, "mean_absolute_difference_in_changes_between_members_as_percent_of_their_mean_size": 10.0}}}, {"quantity": "the (+1/0) level, in eV above the middle of each method's own gap", "methods_and_checks": ["Plane-wave DFT, of single defects or pairs in free-standing monolayers, in cells of 72 to 252 sites at Γ, with no spin–orbit coupling. Each charge's lowest shape and spin was searched for, and charged cells are corrected to a lone defect. HSE06, r²SCAN+rVV10 and rev-vdW-DF2 are relaxed on their own lattices. The screened hybrid, whose exact exchange follows the sheet's screening, is a single point on HSE06's structure. X_Y is X on a site of Y, v a vacancy, ad an adatom and i an interstitial. The levels missed their lab check, by about 15% of the gap against 12 that were measured on substrates, and ordered those no better than chance. HSE06's type of doping was right in 24 of 26 cases. No formation energy was checked against a measurement."], "members": [{"member": "S_Se–v_Se(across) in WSe₂", "note": "No such level was found in or near the gap."}, {"member": "S_Se–v_Se(across) in MoSe₂", "note": "HSE06's gap is 1.98 eV.", "HSE06": -1.25, "screened hybrid": -1.23, "r²SCAN+rVV10": -1.17}, {"member": "S_Te–v_Te(across) in MoTe₂", "note": "HSE06's gap is 1.57 eV. At the charge +1 the carrier is lower when spread over the cell in HSE06, where a higher state that holds it is counted.", "HSE06": -1.01, "screened hybrid": -0.97, "r²SCAN+rVV10": -0.92, "rev-vdW-DF2": -0.96}, {"member": "S_Se–v_Se(across) in PtSe₂", "note": "HSE06's gap is 1.98 eV.", "HSE06": -0.66, "screened hybrid": -0.66, "r²SCAN+rVV10": -0.72, "rev-vdW-DF2": -0.67}], "agreement": {"margin": 0.1, "all methods": {"on_each_member's_sign": {"agree": 3, "disagree": 0}, "on_each_pair's_order": {"agree": 3, "disagree": 0}}, "screened hybrid against HSE06": {"on_each_member's_sign": {"agree": 3, "disagree": 0}, "on_each_pair's_order": {"agree": 3, "disagree": 0}, "mean_difference": 0.02, "mean_absolute_difference_as_percent_of_the_mean_size": 2.1, "mean_absolute_difference_in_changes_between_members_as_percent_of_their_mean_size": 6.8}, "r²SCAN+rVV10 against HSE06": {"on_each_member's_sign": {"agree": 3, "disagree": 0}, "on_each_pair's_order": {"agree": 3, "disagree": 0}, "mean_difference": 0.0367, "mean_absolute_difference_as_percent_of_the_mean_size": 7.9, "mean_absolute_difference_in_changes_between_members_as_percent_of_their_mean_size": 25.4}, "rev-vdW-DF2 against HSE06": {"on_each_member's_sign": {"agree": 2, "disagree": 0}, "on_each_pair's_order": {"agree": 1, "disagree": 0}, "mean_difference": 0.02, "mean_absolute_difference_as_percent_of_the_mean_size": 3.6, "mean_absolute_difference_in_changes_between_members_as_percent_of_their_mean_size": 17.1}}}, {"quantity": "the (0/-1) level, in eV above the middle of each method's own gap", "methods_and_checks": ["Plane-wave DFT, of single defects or pairs in free-standing monolayers, in cells of 72 to 252 sites at Γ, with no spin–orbit coupling. Each charge's lowest shape and spin was searched for, and charged cells are corrected to a lone defect. HSE06, r²SCAN+rVV10 and rev-vdW-DF2 are relaxed on their own lattices. The screened hybrid, whose exact exchange follows the sheet's screening, is a single point on HSE06's structure. X_Y is X on a site of Y, v a vacancy, ad an adatom and i an interstitial. The levels missed their lab check, by about 15% of the gap against 12 that were measured on substrates, and ordered those no better than chance. HSE06's type of doping was right in 24 of 26 cases. No formation energy was checked against a measurement."], "members": [{"member": "S_Se–v_Se(across) in WSe₂", "note": "HSE06's gap is 2.08 eV.", "HSE06": 0.67, "screened hybrid": 0.68, "r²SCAN+rVV10": 0.68, "rev-vdW-DF2": 0.7}, {"member": "S_Se–v_Se(across) in MoSe₂", "note": "HSE06's gap is 1.98 eV.", "HSE06": 0.47, "screened hybrid": 0.53, "r²SCAN+rVV10": 0.55, "rev-vdW-DF2": 0.62}, {"member": "S_Te–v_Te(across) in MoTe₂", "note": "HSE06's gap is 1.57 eV.", "HSE06": 0.34, "screened hybrid": 0.42, "r²SCAN+rVV10": 0.43, "rev-vdW-DF2": 0.54}, {"member": "S_Se–v_Se(across) in PtSe₂", "note": "HSE06's gap is 1.98 eV.", "HSE06": 0.53, "screened hybrid": 0.61, "r²SCAN+rVV10": 0.67, "rev-vdW-DF2": 0.73}], "agreement": {"margin": 0.1, "all methods": {"on_each_member's_sign": {"agree": 4, "disagree": 0}, "on_each_pair's_order": {"agree": 2, "disagree": 0, "too_close_to_tell": 4}}, "screened hybrid against HSE06": {"on_each_member's_sign": {"agree": 4, "disagree": 0}, "on_each_pair's_order": {"agree": 4, "disagree": 0, "too_close_to_tell": 2}, "mean_difference": 0.0575, "mean_absolute_difference_as_percent_of_the_mean_size": 11.4, "mean_absolute_difference_in_changes_between_members_as_percent_of_their_mean_size": 21.9}, "r²SCAN+rVV10 against HSE06": {"on_each_member's_sign": {"agree": 4, "disagree": 0}, "on_each_pair's_order": {"agree": 4, "disagree": 0, "too_close_to_tell": 2}, "mean_difference": 0.08, "mean_absolute_difference_as_percent_of_the_mean_size": 15.9, "mean_absolute_difference_in_changes_between_members_as_percent_of_their_mean_size": 38.1}, "rev-vdW-DF2 against HSE06": {"on_each_member's_sign": {"agree": 4, "disagree": 0}, "on_each_pair's_order": {"agree": 2, "disagree": 0, "too_close_to_tell": 4}, "mean_difference": 0.145, "mean_absolute_difference_as_percent_of_the_mean_size": 28.9, "mean_absolute_difference_in_changes_between_members_as_percent_of_their_mean_size": 53.3}}}]}